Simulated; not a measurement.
{"material": "amorphous Nb₃₉La₃₇Ti₂₄ oxide", "nominal_atomic_percent": {"La": 12.29, "Nb": 12.96, "O": 66.78, "Ti": 7.97}, "how_its_cells_were_made": "The learned potential PET-MAD-S 1.6 cooled 6 melts of about 101 atoms (starting temperature 3800 to 4000 K) at 83 to 89 K/ps, with its pressure corrected to DFT's, to 45% of their starting temperature, and then to 300 K in a few ps. VASP, in r²SCAN+rVV10 without spin, then relaxed each glass's atoms and volume at 0 K. Springs kept the hot anions from pairing. So fast a quench leaves more disorder than a real glass has, and the composition may really crystallise or unmix.", "cell": "Number 1 of 6. One cell's values scatter about the glass's.", "atoms_in_the_cell": {"La": 13, "Nb": 13, "O": 68, "Ti": 8}, "structure": {"method": "A learned potential's quench, last relaxed in r²SCAN+rVV10 by our DFT code.", "cubic_cell_side_angstrom": 11.197, "positions_angstrom": {"La": [[7.71, 7.57, 9.88], [1.47, 9.61, 2.48], [10.58, 11.19, 10.27], [8.11, 10.09, 2.09], [0.79, 4.82, 8.3], [8.38, 10.03, 7.04], [8.0, 5.16, 6.7], [5.88, 3.24, 1.0], [3.06, 0.86, 10.38], [2.67, 6.56, 5.55], [3.82, 1.97, 5.79], [9.2, 4.26, 2.76], [2.96, 5.73, 0.93]], "Nb": [[0.69, 11.06, 6.8], [8.51, 3.54, 9.97], [10.86, 6.61, 0.07], [5.25, 5.13, 3.67], [10.69, 1.08, 2.77], [4.47, 5.62, 8.96], [5.32, 10.47, 8.48], [10.26, 7.53, 5.24], [6.12, 2.38, 8.09], [3.88, 9.62, 5.41], [2.51, 8.66, 10.37], [0.77, 3.46, 5.24], [7.34, 1.77, 4.49]], "O": [[0.13, 1.53, 6.07], [9.61, 9.22, 9.0], [5.86, 6.65, 8.54], [8.64, 8.75, 4.87], [6.95, 0.46, 8.41], [4.42, 1.55, 8.33], [3.03, 5.62, 7.75], [1.21, 5.15, 10.56], [1.98, 3.32, 6.7], [3.4, 6.97, 10.05], [3.42, 8.45, 6.71], [6.78, 11.13, 3.83], [5.66, 8.88, 5.07], [0.15, 8.04, 3.9], [0.01, 11.03, 3.99], [1.47, 1.02, 2.14], [3.42, 8.39, 1.05], [8.55, 0.86, 5.81], [2.34, 10.95, 5.94], [8.14, 4.03, 0.51], [8.77, 1.43, 3.1], [3.62, 9.76, 9.3], [10.48, 2.48, 1.21], [1.08, 8.36, 9.18], [4.26, 4.58, 5.12], [10.44, 3.83, 6.59], [6.52, 6.16, 5.01], [5.36, 0.04, 10.3], [1.29, 0.05, 8.5], [8.18, 3.4, 4.9], [5.95, 7.5, 0.27], [9.95, 0.59, 7.91], [6.83, 0.99, 1.17], [10.4, 6.54, 9.36], [9.36, 6.05, 4.65], [8.01, 10.18, 10.94], [4.91, 10.86, 6.68], [6.59, 2.62, 9.99], [1.09, 7.65, 0.69], [2.32, 2.63, 4.17], [10.35, 10.8, 1.49], [1.01, 5.16, 4.65], [4.07, 1.49, 1.45], [3.97, 0.05, 3.92], [0.36, 6.9, 6.67], [10.37, 3.74, 9.79], [1.75, 10.26, 0.03], [10.87, 9.43, 6.62], [1.86, 3.6, 1.37], [6.8, 4.57, 2.76], [5.7, 2.2, 3.56], [4.51, 6.7, 2.92], [5.5, 9.99, 1.81], [5.47, 4.12, 7.9], [8.19, 2.9, 7.85], [10.87, 2.81, 3.78], [6.2, 2.06, 6.17], [4.13, 4.13, 2.39], [1.11, 2.08, 10.35], [8.04, 5.18, 9.15], [2.93, 8.64, 4.11], [6.96, 8.0, 2.73], [4.45, 4.58, 10.6], [10.72, 5.2, 1.26], [9.35, 7.56, 0.51], [9.05, 7.43, 7.14], [6.53, 9.11, 8.35], [8.82, 1.51, 10.27]], "Ti": [[10.68, 8.0, 8.18], [0.4, 3.41, 0.14], [7.01, 7.86, 4.49], [9.58, 1.99, 6.84], [7.2, 0.56, 10.62], [2.68, 2.37, 2.39], [5.28, 0.38, 2.73], [5.2, 8.17, 1.67]]}}, "density": {"method": "The volume that VASP's r²SCAN+rVV10 gave after the learned potential's quench.", "known_error": "It was 4% from the measured density (root mean square) in 45 oxide glasses and dense films.", "g_per_cm3": 5.3}, "thermal_conductivity": {"method": "Calculated by the harmonic theory of Allen and Feldman, in r²SCAN+rVV10 without spin, by our plane-wave PAW DFT code. That relaxed the cell's atoms again at its volume, to 0.003 eV/Å, and found its force constants by perturbation theory, at 500 eV and Γ. They were interpolated to 4×4×4 wavevectors, with the long-ranged forces of the Born charges. A mode's diffusivity sums its couplings to the others by the heat flux, and we gave that sum's delta function a Gaussian's standard deviation of 1 meV, which is four spacings of the lower half of the modes. The modes have Bose–Einstein statistics, and the structure is frozen at every temperature. Anharmonicity, the long free paths of sound waves, any electrons' heat and a film's interfaces are left out.", "known_error": "It usually reads low, and it failed its check on films. For about 55 bulk oxide glasses at room temperature, it gave a median 0.8 of the measured value, and 0.65 to 1.1 for eight in ten. About a quarter of those were measured as diffusivities, which we multiplied by our own heat capacities. For 19 oxide and nitride films the median was 0.8 too, but that range was 0.5 to 1.6, and it predicted the changes between one laboratory's films no better than assuming none. In–Zn and In–Ga–Zn oxides read 0.45 to 0.75, and no oxide of Hf or Zr could be checked. Other temperatures are nearly unchecked, and the cold values can be much lower still, as Si₃N₄'s was at 100 K.", "at_300_k_w_per_m_k": 0.799, "along_x_y_and_z_at_300_k_w_per_m_k": [0.871, 0.756, 0.771], "by_temperature_w_per_m_k": {"100 K": 0.406, "150 K": 0.557, "200 K": 0.666, "250 K": 0.743, "300 K": 0.799, "400 K": 0.871, "500 K": 0.911, "600 K": 0.936}}, "dielectric_response": {"method": "Perturbation theory in r²SCAN+rVV10 by our DFT code, on a shifted 2×2×2 mesh, with the ions' part from the harmonic modes at Γ. One soft mode can dominate that part in a cell.", "known_error": "These weren't themselves checked against measurements. In 356 oxide cells both constants were a median 2% above those of a method in VASP, whose static constant erred by about 25% against measured oxides. That one was 1.6 to 1.8 times too high for five of nine films with much La or Zr, and only 0.4 to 0.6 of the four highest measured constants, those of Nb₂O₅, SrTa₂O₆, LaLuO₃ and a bismuth borate.", "electronic_dielectric_constant": 4.64, "static_dielectric_constant": 28.3, "mean_born_charges_e": {"La": 4.45, "Nb": 5.94, "O": -2.55, "Ti": 4.78}}, "run_times": ["r²SCAN+rVV10 relaxation, perturbation theory with a field and Allen–Feldman sums in our DFT code (102 atoms): 643 s on 16 vCPUs (AMD EPYC)."]}